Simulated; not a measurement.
{"formula": "Cu3NbSe2S2", "space_group": "Cmm2", "property": "point defect", "of": {"defect": "Mg on Cu's site", "site": ["Cu", "4c", 0.25, 0.25, 0.4815]}, "method": {"name": "HSE06 supercell at one k-point, with the atoms held where r²SCAN left them after a search in PBEsol, and corrected for its size", "program": "VASP 6.6.1, with our DFT code for the band gap and the permittivities, and pydefect 0.10.1 for the correction"}, "notes": ["Charges from +1 to −1 were calculated, in a supercell of 48 atoms whose images lie 9.8 Å apart. There, at one mean-value k-point, away from Γ, VASP relaxed eleven defect structures with PBEsol, and then, with r²SCAN, the best at each charge that the defect held. A relaxation stops, often at its first step in the second functional, once it is predicted to gain under 4 meV more in the first or 8 meV in the second, and that gain is counted. One that runs out of steps may have up to 50 meV left. The size correction (after Kumagai and Oba) uses a static permittivity of 6.8 to 6.9 by axis. Of two sites it is on the one that is lowest at a charge of +1, by 0.08 eV in PBEsol. Its other charges were started only there, and on another site its levels may differ.", "Only the nearest neighbours are listed, so longer bonds may be left out.", "The remaining notes are on the crystal's structure and ground state.", "r²SCAN puts Cu's and Ag's filled d levels too high, so such a compound's gap is typically 0.6 to 1.1 eV too narrow, and can close."], "caution": "Some of these results are doubtful; see the notes after them.", "values": {"host_band_gap_eV": 2.32, "stable_charges": [1, 0], "further_charges_may_be_stable": true, "transition_levels": [{"charges": "+1/0", "above_valence_band_eV": 1.65, "below_conduction_band_eV": 0.67}]}, "structure": {"cell": {"a": 7.763, "b": 8.004, "c": 5.568}, "sites": [["Cu", "2a", 0, 0, 0], ["Cu", "4c", 0.25, 0.25, 0.4815], ["Nb", "2a", 0, 0, 0.4952], ["Se", "4d", 0.2585, 0, 0.7445], ["S", "4e", 0, 0.2344, 0.2519]], "relaxed_in": "r²SCAN", "starting_structure": "a calculated one from the Materials Project"}, "ground_state": {"method": "r²SCAN", "program": "our DFT code", "energy_above_hull_meV_per_atom": 0, "magnetic_order": "none"}, "notes_on_the_results": {"notes": ["VASP then ran HSE06 on four of the defect's structures and on the perfect cell, with the atoms held. Those are the states that were stable in r²SCAN or might become so, and the hybrid hasn't tested any other charge. The valence-band top is the perfect cell's highest level, moved by r²SCAN's step from its k-point to the true top, and the gap of 2.3 eV is HSE06's by our DFT code.", "As the Fermi level rises through the gap, the defect's charge goes from +1 to 0. (+1/0) lies 1.65 eV above the valence-band top and 0.67 eV below the conduction-band bottom. No negative state was found to be stable in the gap (but no starting structure put a second electron into the first one's distortion).", "Counting from the valence-band top, the study from r²SCAN's energies, in the same gap, has (+1/0) at 1.61 eV. That study's energy at a charge of 0 isn't plain r²SCAN's, whose self-interaction tends to spread a carrier. The trapped electron's energy is taken from its orbital, as calculated in the same structure without that carrier.", "At a charge of +1, it has 2 S at 2.45 Å, 2 Se at 2.59 Å and 2 Nb at 2.96 Å, where Cu had 2 S at 2.33 Å, 2 Se at 2.48 Å and 2 Nb at 2.79 Å. At a charge of 0, with one unpaired electron and 81% of the atoms' spin on one Nb, it has 2 S at 2.40 to 2.49 Å, 2 Se at 2.53 to 2.64 Å and 1 Nb at 2.85 Å, where Cu had 2 S at 2.33 Å, 2 Se at 2.48 Å and 2 Nb at 2.79 Å (of which 1 Nb is now 3.03 Å away).", "With self-interaction taken out, the study in r²SCAN traps an electron 0.71 eV from the conduction-band bottom, at a charge of 0. Methods can differ by half an eV or more on such a carrier, even on one structure.", "At a charge of −1 the extra electrons spread widely from each of the search's usual starting structures that settled in PBEsol, whose conduction band lies too low. So four distorted starting structures were relaxed again at a k-point where that band lies 0.26 eV higher. None gave a settled structure with those electrons localised in the gap. A DX centre isn't ruled out."], "on_the_method": {"known_error": "Twenty donors' levels were 0.13 eV from measured ones on average, but the eight deeper than 0.1 eV were 0.3 off and the worst 1.2."}}, "run_times": {"this_property": ["Our DFT code, r²SCAN single point (8 atoms, 48 k-points): 9 s on 4 vCPUs (AMD EPYC).", "Our DFT code, HSE06 single point with band energies (8 atoms, 54 k-points, bands at 7 k-points): 76 s on 16 vCPUs (AMD EPYC).", "Our DFT code, r²SCAN single point with band energies (8 atoms, 108 k-points, bands at 4 k-points): 10 s on 4 vCPUs (AMD EPYC).", "Our DFT code, r²SCAN DFPT Γ-point phonons, permittivity and Born charges with their ground state (8 atoms, 96 k-points, further k-points of its own for the field's response): 42 s on 16 vCPUs (AMD EPYC).", "pydefect, finite-size charge corrections, 19 runs: 1 to 4 s each on 4 vCPUs, summing to 42 s.", "Its runs, timed or not, include those on the perfect crystal, and the semilocal search for the defect's structures."]}}